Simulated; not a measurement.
{"formula": "C6H8MnN10O2", "space_group": "Aea2", "property": "one free layer's structure and bands, and the energy to peel it off the crystal", "method": {"name": "r²SCAN+rVV10, with HSE06 for the gap that is marked so", "program": "dft", "known_error": "Layers with moments or a Hubbard U are all but untested against measurement, and in our tests of r²SCAN+rVV10 on others its exfoliation energies lay within the wide scatter of measurements for three crystals and 35% under the one measurement for a fourth, the gaps of 11 monolayers were on average a fifth narrower than tunnelling spectra give on a substrate (which itself narrows them), and the ionisation energies of three dichalcogenides were within 0.15 eV of the usual values on a substrate, so that with the narrow gaps their affinities came out 0.4 to 0.6 eV too large, while wide-gap BN's ionisation energy was 1.5 eV too small. Those tests were all without HSE06."}, "notes": ["Energies are for each Å² that the layer has in the crystal.", "The layers touch through hydrogen atoms and may be held by hydrogen bonds, which hold none of the crystals in our tests.", "X lies along the layer's a, and Y along its b.", "The layer's values leave out spin–orbit coupling.", "The free layer keeps the order of spins that it has within the crystal, and no other was tried.", "The shortest contact between the crystal's layers is N–H.", "The layer was relaxed with about 14 Å of vacuum between its images, keeping its symmetry, and wasn't tested for distortions or unstable vibrations.", "The space group and the ground state are the bulk crystal's, as are the sizes of the errors in the later notes, though their warnings about the method hold for the layer too.", "The remaining notes are on the crystal's structure and ground state.", "Without a U, the gap in r²SCAN+rVV10 of a compound with moments on an open d shell can be several times too narrow.", "r²SCAN+rVV10 can choose the wrong magnetic order, or give one to a crystal that really has none."], "caution": "Some of these results are doubtful; see the notes after them.", "values": {"exfoliation_energy_meV_per_Å2": null, "layer_band_gap_eV": null, "layer_spacing_in_the_crystal_Å": 6.04, "shortest_contact_between_layers_Å": 2.09}, "structure": {"free_layer": {"layer_group_in_its_standard_setting": "pb2n", "cell": {"a": 9.477, "b": 8.37, "gamma": 90.0}, "columns": ["element", "x", "y", "height_Å", "moment_within_its_sphere_μB"], "atoms": [["Mn", 0.0002, 0.5, 0.0, 4.2], ["Mn", 0.5002, 0.0, 0.0, -4.2], ["C", 0.4971, 0.0517, -4.398, 0.0], ["C", 0.9971, 0.4483, -4.398, 0.0], ["C", 0.0567, 0.4942, -3.062, 0.01], ["C", 0.5567, 0.0058, -3.062, -0.01], ["C", 0.2069, 0.6911, -1.938, 0.0], ["C", 0.7069, 0.8089, -1.938, 0.0], ["C", 0.2069, 0.3089, 1.938, 0.0], ["C", 0.7069, 0.1911, 1.938, 0.0], ["C", 0.0567, 0.5058, 3.062, 0.01], ["C", 0.5567, 0.9942, 3.062, -0.01], ["C", 0.4971, 0.9483, 4.398, 0.0], ["C", 0.9971, 0.5517, 4.398, 0.0], ["O", 0.0231, 0.4204, -2.05, 0.02], ["O", 0.5231, 0.0796, -2.05, -0.02], ["O", 0.0231, 0.5796, 2.05, 0.02], ["O", 0.5231, 0.9204, 2.05, -0.02], ["N", 0.1464, 0.6205, -3.056, 0.0], ["N", 0.6464, 0.8795, -3.056, 0.0], ["N", 0.3117, 0.7951, -2.04, 0.0], ["N", 0.8117, 0.7049, -2.04, 0.0], ["N", 0.3355, 0.8359, -0.758, -0.01], ["N", 0.8355, 0.6641, -0.758, 0.01], ["N", 0.1662, 0.6671, -0.677, 0.01], ["N", 0.6662, 0.8329, -0.677, -0.01], ["N", 0.2507, 0.2394, -0.053, 0.0], ["N", 0.7507, 0.2606, -0.053, 0.0], ["N", 0.2507, 0.7606, 0.053, 0.0], ["N", 0.7507, 0.7394, 0.053, 0.0], ["N", 0.1662, 0.3329, 0.677, 0.01], ["N", 0.6662, 0.1671, 0.677, -0.01], ["N", 0.3355, 0.1641, 0.758, -0.01], ["N", 0.8355, 0.3359, 0.758, 0.01], ["N", 0.3117, 0.2049, 2.04, 0.0], ["N", 0.8117, 0.2951, 2.04, 0.0], ["N", 0.1464, 0.3795, 3.056, 0.0], ["N", 0.6464, 0.1205, 3.056, 0.0], ["H", 0.0489, 0.5067, -5.239, 0.0], ["H", 0.5489, 0.9933, -5.239, 0.0], ["H", 0.004, 0.3191, -4.504, 0.0], ["H", 0.504, 0.1809, -4.504, 0.0], ["H", 0.3856, 0.0192, -4.386, 0.0], ["H", 0.8856, 0.4808, -4.386, 0.0], ["H", 0.1717, 0.672, -3.933, 0.0], ["H", 0.6717, 0.828, -3.933, 0.0], ["H", 0.1717, 0.328, 3.933, 0.0], ["H", 0.6717, 0.172, 3.933, 0.0], ["H", 0.3856, 0.9808, 4.386, 0.0], ["H", 0.8856, 0.5192, 4.386, 0.0], ["H", 0.004, 0.6809, 4.504, 0.0], ["H", 0.504, 0.8191, 4.504, 0.0], ["H", 0.0489, 0.4933, 5.239, 0.0], ["H", 0.5489, 0.0067, 5.239, 0.0]], "relaxed_in": "r²SCAN+rVV10"}, "bulk_crystal": {"cell": {"a": 9.486, "b": 12.083, "c": 8.851}, "sites": [["Mn", "4a", 0, 0, 0.0031], ["C", "8b", 0.0085, 0.1379, 0.4937], ["C", "8b", 0.0331, 0.2488, 0.5613], ["C", "8b", 0.2062, 0.3525, 0.7053], ["O", "8b", 0.0447, 0.1713, 0.0331], ["N", "8b", 0.1482, 0.2561, 0.651], ["N", "8b", 0.1672, 0.4555, 0.6681], ["N", "8b", 0.1575, 0.4592, 0.3218], ["N", "8b", 0.1856, 0.3517, 0.3007], ["N", "8b", 0.2439, 0.0215, 0.7441], ["H", "8b", 0.0526, 0.1397, 0.3794], ["H", "8b", 0.0622, 0.0734, 0.5569], ["H", "8b", 0.1039, 0.3786, -0.014], ["H", "8b", 0.1994, 0.1844, 0.6798]], "relaxed_in": "r²SCAN+rVV10", "starting_structure": "a measured one from the Crystallography Open Database"}}, "ground_state": {"method": "r²SCAN+rVV10", "program": "dft", "energy_above_hull_meV_per_atom": 203, "magnetic_order": "antiferromagnetic"}, "notes_on_the_results": {"notes": ["The state of the free layer is in doubt, since its cell was still changing at our limit on its steps. So the relaxed layer's figures are unreliable, and none is given as a value. Its structure is given as its runs left it.", "The layer changes its shape when it's freed, with atoms moving by up to 0.7 Å.", "Where the edges lie is less sure than the gap, since other valleys may come close.", "In HSE06, by the DFT code, at the same positions and without spin–orbit coupling, the layer's gap is 3.20 eV. The crystal's gap in HSE06 is 4.29 eV.", "The remaining notes are on the crystal's structure and ground state.", "In rougher runs, whose k-points may differ, another magnetic order lies only 2.5 meV per Mn above the one that is given, and has a gap in r²SCAN+rVV10 that is about 0.3 eV narrower."]}, "run_times": {"this_property": ["r²SCAN+rVV10 single point, 5 runs (54 atoms, spin-polarised): from 32 s to 44 s (both of those: 9 k-points, cell with vacuum) on 16 vCPUs (AMD EPYC), summing to 3.1 min.", "r²SCAN+rVV10 relaxation in a fixed cell, 11 runs (54 atoms, 9 k-points, spin-polarised, cell with vacuum): from 55 s (6 steps) to 4.3 min (23 steps) on 16 vCPUs (AMD EPYC), summing to 24 min.", "r²SCAN+rVV10 single point with band energies, 2 runs (54 atoms, 9 k-points, spin-polarised, cell with vacuum): 1.8 min (bands at 27 k-points) and 2.2 min (bands at 22 k-points) on 16 vCPUs (AMD EPYC).", "HSE06 single point with band energies (54 atoms, 4 k-points, bands at 3 k-points, spin-polarised, cell with vacuum): 90 s on 32 vCPUs (AMD EPYC).", "HSE06 single point with band energies (54 atoms, 3×3×3 k-mesh, bands at 5 k-points, spin-polarised): 2.3 min on 16 vCPUs (AMD EPYC).", "Together these used 9.7 vCPU-hours."]}}